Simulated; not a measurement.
{"material": "amorphous Sc₀.₇Al₀.₃O₁.₅ on Si", "family": "amorphous insulators on silicon, germanium and other cubic channels", "design": {"channel": "Si", "host": "Sc", "guest": "Al", "share": 0.3, "nitrogen": 0}, "what": "one periodic stack of amorphous Sc₀.₇Al₀.₃O₁.₅ and Si(001), with two interfaces", "formula": "Al15Sc35O91Si88", "method": "A stack is periodic, with two abrupt interfaces on Si(001), and has no native oxide, interlayer, hydrogen or fixed charge. The insulator has just enough extra anions to take the electrons of the faces' cut bonds. The insulator was melted and quenched between the faces by the learned potential PET-MAD, with every mass set to 25 u, under restraints that keep the channel whole, its back bonds free of anions, the anions apart and the film unpolarised. Then r²SCAN relaxed it for up to about eight steps at one k-point, with the channel's inner planes held, and lined up the two sides by the potentials at their atoms. The insulator's edges are medians over 6 cells of the glass alone, which PET-MAD quenched and r²SCAN relaxed. They are from PBE0 with 1/ε∞ of exact exchange, in one snapshot of PET-MAD's zero-point and 300 K vibrations. The channel's edges are HSE06's at r²SCAN's lattice, with the valence edge raised as spin–orbit coupling raises r²SCAN's. The code is our DFT code, but for the channel's lattice and spin–orbit shift and the glass's ε∞, which are VASP's.", "check_against_measurements": {"summary": "This method failed its check, against internal photoemission from one group on 12 channels and photoemission from seven groups on silicon. Between channels, a change in the insulator's conduction edge over the channel's valence edge was 0.68 eV off (root mean square), where 0.5 was allowed and predicting no change gives 0.70. A change of insulator was 0.69 eV off for electrons, against 0.64, and 0.87 for holes, against 0.92. Without silica, both were about twice as far off as predicting no change. Against internal photoemission, the conduction edges of insulators other than silica lay 0.5 eV too low on silicon, on average, and 0.5 eV too high on germanium. Barriers for holes were 0.7 eV too high on average, and Al₂O₃'s and HfO₂'s on silicon 0.9 to 2.3 eV too high. Nine of the alloy channels weren't compared, SiGe among them. The channel's gap, which the barrier for electrons subtracts, is unchecked, as are the density, the permittivity and the bonds.", "properties": {}}, "caveats": ["The potential feels no long-range field, and it sets where the ions near the interface end up, and so the interface's dipole. Melting eight pairs again in r²SCAN moved their mean barriers by up to 0.7 eV, and the standard errors leave that out.", "A stack has a gap if r²SCAN gives it over 0.3 eV at its one k-point. The others are averaged in, and the mean is unsound if they are the majority.", "By our own rule, a cell is partly crystallised if its cations' strongest Bragg peak is over half a perfect crystal's. Glassy ones have 0.15 to 0.4 of it, and some lie between.", "The hybrid's gaps of these glasses can miss those of real films by about 2 eV either way. Silica's is 9.9 eV against a measured 8.9 (Afanas'ev and Stesmans, 2000)."], "against_photoemission": "This very pair wasn't compared. In the check's Sc₂O₃ on Si, the insulator's conduction edge over the channel's valence edge is 0.33 eV below one group's measured value, and the barrier for holes is 0.51 eV above what follows from that group's gap of the insulator. This design may miss by another amount.", "this_stack": {"electron_barrier_ev": 1.793, "hole_barrier_ev": 3.388, "r2scan_gap_at_one_k_point_ev": 0.11}, "mean_of_all_stacks": {"electron_barrier_ev": 1.591, "hole_barrier_ev": 3.589, "percent_with_a_gap": 90.0}, "partly_crystallised": false, "strongest_bragg_peak_of_the_cations": 0.316, "mean_atom_of_the_channel_faces": {"bonds_to_insulator_anions": 1.938, "bonds_to_insulator_cations": 0.0, "bonds_along_the_face": 0.0, "share_with_under_four_bonds": 0.062}, "largest_force_left_ev_angstrom": 0.251, "quench_ps": 13.8, "structure_from_learned_potential": {"lattice_angstrom": [[10.88, 0.0, 0.0], [0.0, 10.88, 0.0], [0.0, 0.0, 31.178]], "sites_fractional": [["Si", 0.9761, 0.9702, 0.437], ["Si", 0.2794, 0.2747, 0.4361], ["Si", 0.9901, 0.4821, 0.4352], ["Si", 0.2979, 0.7771, 0.4477], ["Si", 0.491, 0.9967, 0.4335], ["Si", 0.7802, 0.2711, 0.4394], ["Si", 0.5025, 0.4645, 0.44], ["Si", 0.7771, 0.7601, 0.4421], ["Si", 0.1342, 0.3784, 0.3925], ["Si", 0.3732, 0.1267, 0.3909], ["Si", 0.1314, 0.8625, 0.3992], ["Si", 0.3886, 0.6241, 0.4006], ["Si", 0.6352, 0.3674, 0.3922], ["Si", 0.8782, 0.1213, 0.3945], ["Si", 0.6316, 0.8706, 0.3957], ["Si", 0.8824, 0.6281, 0.3939], ["Si", 0.0042, 0.2498, 0.3502], ["Si", 0.2445, 0.9965, 0.351], ["Si", 0.0066, 0.75, 0.3501], ["Si", 0.2573, 0.5085, 0.3512], ["Si", 0.5023, 0.2494, 0.3485], ["Si", 0.7495, 0.0003, 0.3502], ["Si", 0.5037, 0.7481, 0.3516], ["Si", 0.7529, 0.5037, 0.3499], ["Si", 0.125, 0.125, 0.3053], ["Si", 0.375, 0.375, 0.3053], ["Si", 0.125, 0.625, 0.3053], ["Si", 0.375, 0.875, 0.3053], ["Si", 0.625, 0.125, 0.3053], ["Si", 0.875, 0.375, 0.3053], ["Si", 0.625, 0.625, 0.3053], ["Si", 0.875, 0.875, 0.3053], ["Si", 0.0, 0.0, 0.2617], ["Si", 0.25, 0.25, 0.2617], ["Si", 0.0, 0.5, 0.2617], ["Si", 0.25, 0.75, 0.2617], ["Si", 0.5, 0.0, 0.2617], ["Si", 0.75, 0.25, 0.2617], ["Si", 0.5, 0.5, 0.2617], ["Si", 0.75, 0.75, 0.2617], ["Si", 0.125, 0.375, 0.2181], ["Si", 0.375, 0.125, 0.2181], ["Si", 0.125, 0.875, 0.2181], ["Si", 0.375, 0.625, 0.2181], ["Si", 0.625, 0.375, 0.2181], ["Si", 0.875, 0.125, 0.2181], ["Si", 0.625, 0.875, 0.2181], ["Si", 0.875, 0.625, 0.2181], ["Si", 0.0, 0.25, 0.1745], ["Si", 0.25, 0.0, 0.1745], ["Si", 0.0, 0.75, 0.1745], ["Si", 0.25, 0.5, 0.1745], ["Si", 0.5, 0.25, 0.1745], ["Si", 0.75, 0.0, 0.1745], ["Si", 0.5, 0.75, 0.1745], ["Si", 0.75, 0.5, 0.1745], ["Si", 0.125, 0.125, 0.1309], ["Si", 0.375, 0.375, 0.1309], ["Si", 0.125, 0.625, 0.1309], ["Si", 0.375, 0.875, 0.1309], ["Si", 0.625, 0.125, 0.1309], ["Si", 0.875, 0.375, 0.1309], ["Si", 0.625, 0.625, 0.1309], ["Si", 0.875, 0.875, 0.1309], ["Si", 0.0008, 0.998, 0.0861], ["Si", 0.2475, 0.2573, 0.0871], ["Si", 0.9963, 0.5022, 0.0869], ["Si", 0.2468, 0.7581, 0.0864], ["Si", 0.5021, 0.9975, 0.0854], ["Si", 0.7511, 0.2517, 0.0877], ["Si", 0.4957, 0.5024, 0.0869], ["Si", 0.7489, 0.7553, 0.0854], ["Si", 0.1235, 0.3839, 0.0427], ["Si", 0.3703, 0.1277, 0.0445], ["Si", 0.1276, 0.8822, 0.0385], ["Si", 0.3714, 0.6324, 0.0444], ["Si", 0.6339, 0.3873, 0.0439], ["Si", 0.8786, 0.1302, 0.0447], ["Si", 0.6272, 0.878, 0.0377], ["Si", 0.8787, 0.6322, 0.0422], ["Si", 0.0128, 0.2438, 0.0001], ["Si", 0.2278, 0.0396, 0.9955], ["Si", 0.018, 0.7364, 0.9958], ["Si", 0.2297, 0.5302, 0.0001], ["Si", 0.5348, 0.2252, 0.0127], ["Si", 0.7417, 0.0305, 0.9982], ["Si", 0.5126, 0.7282, 0.9981], ["Si", 0.7351, 0.5313, 0.9976], ["O", 0.9122, 0.1829, 0.6094], ["Al", 0.4926, 0.8562, 0.6762], ["O", 0.2281, 0.6057, 0.7482], ["O", 0.3926, 0.8947, 0.452], ["Sc", 0.4702, 0.4891, 0.5853], ["O", 0.2224, 0.1901, 0.6259], ["Sc", 0.6048, 0.2203, 0.8322], ["Sc", 0.2091, 0.0177, 0.6014], ["Sc", 0.5483, 0.2831, 0.5194], ["O", 0.3634, 0.9338, 0.5786], ["O", 0.9057, 0.3018, 0.7356], ["O", 0.6294, 0.0718, 0.786], ["O", 0.8825, 0.3795, 0.4468], ["O", 0.2911, 0.7362, 0.4975], ["Sc", 0.4741, 0.9619, 0.8023], ["Sc", 0.836, 0.2566, 0.5507], ["Al", 0.2113, 0.553, 0.6046], ["O", 0.2504, 0.2443, 0.8781], ["O", 0.6334, 0.138, 0.9869], ["Al", 0.3816, 0.3664, 0.7432], ["O", 0.1193, 0.1422, 0.9863], ["O", 0.2186, 0.2352, 0.4809], ["O", 0.9788, 0.1267, 0.8826], ["O", 0.5495, 0.8255, 0.6251], ["Sc", 0.0134, 0.7881, 0.6524], ["O", 0.8382, 0.3455, 0.8849], ["Sc", 0.0803, 0.2516, 0.7549], ["Sc", 0.2278, 0.8185, 0.8245], ["Sc", 0.2378, 0.9583, 0.7316], ["O", 0.6178, 0.8345, 0.8157], ["O", 0.1079, 0.6782, 0.8328], ["Sc", 0.9239, 0.7034, 0.8356], ["Al", 0.5459, 0.5721, 0.6916], ["O", 0.8852, 0.5813, 0.8835], ["Sc", 0.3108, 0.2089, 0.8119], ["Al", 0.0129, 0.4444, 0.5279], ["O", 0.1729, 0.9486, 0.8666], ["O", 0.8163, 0.0139, 0.9524], ["O", 0.1794, 0.1139, 0.5511], ["O", 0.3021, 0.4655, 0.9613], ["O", 0.3995, 0.8781, 0.8603], ["O", 0.5694, 0.4874, 0.6438], ["O", 0.1009, 0.0962, 0.7224], ["Al", 0.3833, 0.6627, 0.7494], ["O", 0.7004, 0.6002, 0.7048], ["Sc", 0.7053, 0.548, 0.527], ["O", 0.0322, 0.9377, 0.61], ["O", 0.7753, 0.6749, 0.5996], ["O", 0.763, 0.9633, 0.6183], ["Sc", 0.538, 0.0087, 0.593], ["Sc", 0.3999, 0.7683, 0.5476], ["Sc", 0.316, 0.031, 0.89], ["Al", 0.0992, 0.154, 0.5049], ["O", 0.8571, 0.0628, 0.5408], ["O", 0.5836, 0.628, 0.8677], ["Sc", 0.03, 0.0123, 0.8332], ["O", 0.8439, 0.0883, 0.6963], ["O", 0.5621, 0.6458, 0.5584], ["Al", 0.7574, 0.9629, 0.6742], ["O", 0.9382, 0.301, 0.9596], ["Sc", 0.5339, 0.7865, 0.8973], ["O", 0.8592, 0.4516, 0.5444], ["Al", 0.4647, 0.4705, 0.828], ["O", 0.3622, 0.2675, 0.6994], ["O", 0.567, 0.3894, 0.8636], ["O", 0.8029, 0.3675, 0.6503], ["O", 0.0207, 0.3872, 0.8113], ["O", 0.4399, 0.1119, 0.8453], ["O", 0.1412, 0.64, 0.6446], ["Sc", 0.2298, 0.2931, 0.5688], ["O", 0.3533, 0.8195, 0.7725], ["O", 0.763, 0.596, 0.8048], ["O", 0.7373, 0.2359, 0.4889], ["O", 0.6084, 0.9566, 0.6974], ["O", 0.4881, 0.6042, 0.7926], ["Al", 0.8978, 0.0249, 0.5938], ["O", 0.0119, 0.2785, 0.5257], ["O", 0.1071, 0.3615, 0.6868], ["O", 0.5763, 0.4668, 0.4863], ["O", 0.4694, 0.7155, 0.7023], ["Al", 0.9269, 0.4445, 0.92], ["O", 0.5543, 0.0734, 0.472], ["O", 0.1263, 0.4616, 0.5681], ["Sc", 0.8264, 0.1725, 0.9089], ["O", 0.0427, 0.035, 0.4765], ["Sc", 0.2624, 0.4167, 0.9021], ["O", 0.9807, 0.5681, 0.7575], ["Sc", 0.0958, 0.5537, 0.7019], ["O", 0.7832, 0.491, 0.9502], ["Sc", 0.4811, 0.1144, 0.6995], ["Sc", 0.7848, 0.5531, 0.6464], ["Al", 0.6213, 0.6743, 0.8141], ["Al", 0.8431, 0.8695, 0.9212], ["O", 0.8602, 0.8843, 0.4573], ["Sc", 0.8448, 0.6889, 0.734], ["Sc", 0.7556, 0.1797, 0.7491], ["O", 0.7404, 0.6832, 0.4844], ["O", 0.4563, 0.3324, 0.7932], ["Sc", 0.8615, 0.4287, 0.7832], ["O", 0.3636, 0.077, 0.7638], ["O", 0.3988, 0.358, 0.4526], ["O", 0.4342, 0.5029, 0.7229], ["O", 0.0446, 0.5243, 0.4812], ["O", 0.9319, 0.6208, 0.6779], ["O", 0.9481, 0.7926, 0.955], ["O", 0.6316, 0.3853, 0.5662], ["Sc", 0.1536, 0.5231, 0.8004], ["O", 0.713, 0.1015, 0.8664], ["O", 0.8705, 0.8165, 0.7809], ["Sc", 0.6971, 0.0225, 0.5114], ["O", 0.3355, 0.6298, 0.5819], ["O", 0.6926, 0.8245, 0.9174], ["O", 0.1015, 0.8512, 0.7009], ["O", 0.2974, 0.425, 0.626], ["O", 0.8887, 0.0614, 0.7869], ["O", 0.3966, 0.3403, 0.5513], ["O", 0.618, 0.8856, 0.547], ["Sc", 0.6284, 0.3007, 0.646], ["Sc", 0.7586, 0.9612, 0.819], ["O", 0.6224, 0.2412, 0.7069], ["O", 0.117, 0.916, 0.7845], ["Sc", 0.9687, 0.9547, 0.7371], ["O", 0.0832, 0.4246, 0.9036], ["O", 0.1206, 0.628, 0.9838], ["O", 0.8578, 0.8458, 0.6935], ["O", 0.1258, 0.1659, 0.8118], ["O", 0.8945, 0.8778, 0.8655], ["O", 0.4521, 0.7654, 0.9535], ["O", 0.6134, 0.1359, 0.5532], ["Sc", 0.7137, 0.4995, 0.8824], ["Al", 0.2484, 0.3086, 0.6622], ["Sc", 0.9324, 0.2483, 0.6691], ["O", 0.6177, 0.6211, 0.9903], ["Sc", 0.0601, 0.2759, 0.8619], ["O", 0.3111, 0.4952, 0.8457], ["O", 0.5257, 0.1463, 0.637], ["O", 0.7308, 0.3072, 0.7956], ["Al", 0.6516, 0.7676, 0.5855], ["O", 0.235, 0.3545, 0.7692], ["O", 0.3009, 0.0113, 0.9524], ["O", 0.3672, 0.959, 0.6823]]}, "structure_after_r2scan": {"lattice_angstrom": [[10.88, 0.0, 0.0], [0.0, 10.88, 0.0], [0.0, 0.0, 31.178]], "sites_fractional": [["Si", 0.9708, 0.9745, 0.4376], ["Si", 0.2762, 0.2679, 0.4333], ["Si", 0.9839, 0.4801, 0.4339], ["Si", 0.2865, 0.7814, 0.4444], ["Si", 0.491, 0.9867, 0.4278], ["Si", 0.7699, 0.2722, 0.44], ["Si", 0.4907, 0.4672, 0.4374], ["Si", 0.7715, 0.7595, 0.4404], ["Si", 0.1305, 0.3764, 0.392], ["Si", 0.3738, 0.1244, 0.3886], ["Si", 0.1269, 0.87, 0.3984], ["Si", 0.3785, 0.6247, 0.3996], ["Si", 0.6291, 0.3697, 0.3921], ["Si", 0.8702, 0.1222, 0.3951], ["Si", 0.6309, 0.8632, 0.3922], ["Si", 0.8778, 0.6264, 0.3931], ["Si", 1.0, 0.2472, 0.3504], ["Si", 0.2434, 0.9963, 0.3496], ["Si", 0.0045, 0.7504, 0.3502], ["Si", 0.2536, 0.5059, 0.3504], ["Si", 0.5019, 0.2497, 0.3476], ["Si", 0.7483, 0.9989, 0.3494], ["Si", 0.4993, 0.7438, 0.3501], ["Si", 0.7508, 0.5018, 0.3494], ["Si", 0.125, 0.125, 0.3053], ["Si", 0.375, 0.375, 0.3053], ["Si", 0.125, 0.625, 0.3053], ["Si", 0.375, 0.875, 0.3053], ["Si", 0.625, 0.125, 0.3053], ["Si", 0.875, 0.375, 0.3053], ["Si", 0.625, 0.625, 0.3053], ["Si", 0.875, 0.875, 0.3053], ["Si", 0.0, 0.0, 0.2617], ["Si", 0.25, 0.25, 0.2617], ["Si", 0.0, 0.5, 0.2617], ["Si", 0.25, 0.75, 0.2617], ["Si", 0.5, 0.0, 0.2617], ["Si", 0.75, 0.25, 0.2617], ["Si", 0.5, 0.5, 0.2617], ["Si", 0.75, 0.75, 0.2617], ["Si", 0.125, 0.375, 0.2181], ["Si", 0.375, 0.125, 0.2181], ["Si", 0.125, 0.875, 0.2181], ["Si", 0.375, 0.625, 0.2181], ["Si", 0.625, 0.375, 0.2181], ["Si", 0.875, 0.125, 0.2181], ["Si", 0.625, 0.875, 0.2181], ["Si", 0.875, 0.625, 0.2181], ["Si", 0.0, 0.25, 0.1745], ["Si", 0.25, 0.0, 0.1745], ["Si", 0.0, 0.75, 0.1745], ["Si", 0.25, 0.5, 0.1745], ["Si", 0.5, 0.25, 0.1745], ["Si", 0.75, 0.0, 0.1745], ["Si", 0.5, 0.75, 0.1745], ["Si", 0.75, 0.5, 0.1745], ["Si", 0.125, 0.125, 0.1309], ["Si", 0.375, 0.375, 0.1309], ["Si", 0.125, 0.625, 0.1309], ["Si", 0.375, 0.875, 0.1309], ["Si", 0.625, 0.125, 0.1309], ["Si", 0.875, 0.375, 0.1309], ["Si", 0.625, 0.625, 0.1309], ["Si", 0.875, 0.875, 0.1309], ["Si", 0.0037, 0.992, 0.0871], ["Si", 0.2489, 0.2559, 0.0873], ["Si", 0.9959, 0.5016, 0.0873], ["Si", 0.2486, 0.7552, 0.0859], ["Si", 0.5022, 0.9968, 0.0857], ["Si", 0.7515, 0.249, 0.0876], ["Si", 0.4975, 0.5006, 0.0864], ["Si", 0.748, 0.7553, 0.086], ["Si", 0.1195, 0.3785, 0.0435], ["Si", 0.3716, 0.1263, 0.0443], ["Si", 0.1264, 0.8769, 0.0379], ["Si", 0.3717, 0.628, 0.0433], ["Si", 0.6359, 0.3854, 0.0425], ["Si", 0.8738, 0.1161, 0.047], ["Si", 0.6208, 0.8716, 0.038], ["Si", 0.8789, 0.6347, 0.0433], ["Si", 0.0103, 0.2264, 0.0054], ["Si", 0.2282, 0.034, 0.9973], ["Si", 0.0165, 0.7311, 0.9943], ["Si", 0.2254, 0.5249, 0.0015], ["Si", 0.5392, 0.2204, 0.012], ["Si", 0.7371, 0.0184, 0.9992], ["Si", 0.5102, 0.7237, 0.9958], ["Si", 0.7363, 0.5372, 0.9991], ["O", 0.8946, 0.204, 0.6119], ["Al", 0.4544, 0.8668, 0.6766], ["O", 0.1935, 0.6088, 0.7504], ["O", 0.3892, 0.8921, 0.4484], ["Sc", 0.4315, 0.5091, 0.5852], ["O", 0.1894, 0.2042, 0.6311], ["Sc", 0.5779, 0.2251, 0.8381], ["Sc", 0.1798, 0.033, 0.606], ["Sc", 0.5102, 0.3132, 0.5209], ["O", 0.3302, 0.9474, 0.5813], ["O", 0.8728, 0.3175, 0.7399], ["O", 0.604, 0.075, 0.7896], ["O", 0.8779, 0.3765, 0.4455], ["O", 0.2659, 0.7478, 0.4944], ["Sc", 0.4484, 0.9676, 0.8042], ["Sc", 0.8321, 0.2675, 0.5493], ["Al", 0.1733, 0.5677, 0.6093], ["O", 0.2216, 0.2397, 0.8798], ["O", 0.6372, 0.1336, 0.9848], ["Al", 0.3656, 0.3761, 0.7474], ["O", 0.1188, 0.1356, 0.9865], ["O", 0.2133, 0.2169, 0.4759], ["O", 0.9508, 0.1295, 0.8835], ["O", 0.5176, 0.8369, 0.6262], ["Sc", 0.9792, 0.8018, 0.6553], ["O", 0.8107, 0.337, 0.8943], ["Sc", 0.05, 0.2655, 0.7575], ["Sc", 0.2059, 0.8226, 0.8272], ["Sc", 0.2037, 0.9647, 0.7347], ["O", 0.5887, 0.8333, 0.8195], ["O", 0.0909, 0.6804, 0.8346], ["Sc", 0.9111, 0.7135, 0.8235], ["Al", 0.5016, 0.5901, 0.6886], ["O", 0.8243, 0.5646, 0.8507], ["Sc", 0.2849, 0.2162, 0.8142], ["Al", 0.9925, 0.4604, 0.5271], ["O", 0.1516, 0.955, 0.8678], ["O", 0.8017, 0.9909, 0.952], ["O", 0.1596, 0.1308, 0.5548], ["O", 0.296, 0.4578, 0.9624], ["O", 0.3772, 0.8798, 0.8612], ["O", 0.5219, 0.4946, 0.6436], ["O", 0.0681, 0.1051, 0.7263], ["Al", 0.3458, 0.6703, 0.7504], ["O", 0.6533, 0.6385, 0.692], ["Sc", 0.6796, 0.5653, 0.5288], ["O", 0.0009, 0.9526, 0.6137], ["O", 0.728, 0.6717, 0.5915], ["O", 0.7294, 0.9932, 0.6217], ["Sc", 0.5055, 0.0248, 0.5941], ["Sc", 0.356, 0.7812, 0.5484], ["Sc", 0.2961, 0.0327, 0.8918], ["Al", 0.092, 0.16, 0.5052], ["O", 0.8303, 0.0791, 0.5451], ["O", 0.5551, 0.6105, 0.8621], ["Sc", 0.0055, 0.0152, 0.8354], ["O", 0.8062, 0.1046, 0.7002], ["O", 0.5134, 0.6674, 0.5549], ["Al", 0.7199, 0.9796, 0.6771], ["O", 0.921, 0.2736, 0.9663], ["Sc", 0.5233, 0.7807, 0.8928], ["O", 0.8365, 0.4594, 0.5416], ["Al", 0.4451, 0.4817, 0.8366], ["O", 0.3378, 0.2826, 0.7017], ["O", 0.5419, 0.3848, 0.8722], ["O", 0.7567, 0.3769, 0.6543], ["O", 0.0015, 0.3962, 0.8122], ["O", 0.4143, 0.1154, 0.8467], ["O", 0.1038, 0.6527, 0.6495], ["Sc", 0.1919, 0.3105, 0.5749], ["O", 0.3208, 0.8309, 0.7728], ["O", 0.6981, 0.6044, 0.7795], ["O", 0.7257, 0.2426, 0.49], ["O", 0.5708, 0.9627, 0.7001], ["O", 0.4343, 0.6172, 0.7965], ["Al", 0.8687, 0.045, 0.5987], ["O", 0.0085, 0.2928, 0.5254], ["O", 0.0743, 0.3749, 0.6927], ["O", 0.5588, 0.4807, 0.4839], ["O", 0.4177, 0.7265, 0.701], ["Al", 0.9111, 0.4023, 0.9328], ["O", 0.566, 0.0615, 0.4634], ["O", 0.0897, 0.4806, 0.5715], ["Sc", 0.7986, 0.1567, 0.9131], ["O", 0.0217, 0.041, 0.4798], ["Sc", 0.2368, 0.4065, 0.9066], ["O", 0.9395, 0.5955, 0.7619], ["Sc", 0.0533, 0.568, 0.7067], ["O", 0.7973, 0.5052, 0.9517], ["Sc", 0.4449, 0.1192, 0.7047], ["Sc", 0.7449, 0.5625, 0.6431], ["Al", 0.5828, 0.6742, 0.809], ["Al", 0.8344, 0.8516, 0.9196], ["O", 0.8635, 0.8759, 0.4534], ["Sc", 0.7924, 0.6983, 0.7316], ["Sc", 0.7293, 0.1935, 0.7557], ["O", 0.7261, 0.6906, 0.4832], ["O", 0.4359, 0.344, 0.7986], ["Sc", 0.827, 0.4537, 0.7913], ["O", 0.3375, 0.0852, 0.7652], ["O", 0.3922, 0.3549, 0.4518], ["O", 0.4109, 0.5136, 0.7254], ["O", 0.0342, 0.5295, 0.4796], ["O", 0.8895, 0.6289, 0.6778], ["O", 0.9455, 0.7777, 0.9518], ["O", 0.5914, 0.4196, 0.5638], ["Sc", 0.1421, 0.5218, 0.8058], ["O", 0.6839, 0.0951, 0.8703], ["O", 0.8313, 0.8291, 0.7789], ["Sc", 0.6675, 0.0454, 0.5148], ["O", 0.2924, 0.6466, 0.5845], ["O", 0.6904, 0.7901, 0.9111], ["O", 0.0678, 0.8619, 0.7038], ["O", 0.2563, 0.4374, 0.6292], ["O", 0.8599, 0.069, 0.7901], ["O", 0.3554, 0.3638, 0.5521], ["O", 0.5922, 0.9058, 0.5496], ["Sc", 0.5811, 0.3133, 0.6567], ["Sc", 0.732, 0.9624, 0.8212], ["O", 0.5834, 0.2489, 0.7159], ["O", 0.0834, 0.9139, 0.7872], ["Sc", 0.9343, 0.9649, 0.7391], ["O", 0.0541, 0.418, 0.9082], ["O", 0.1194, 0.6229, 0.983], ["O", 0.825, 0.8625, 0.6932], ["O", 0.0995, 0.1712, 0.8127], ["O", 0.8799, 0.8771, 0.8637], ["O", 0.4515, 0.7627, 0.9506], ["O", 0.5584, 0.1527, 0.5503], ["Sc", 0.6954, 0.4948, 0.8878], ["Al", 0.2157, 0.3229, 0.6675], ["Sc", 0.8922, 0.2647, 0.6736], ["O", 0.6168, 0.6183, 0.9855], ["Sc", 0.0317, 0.2774, 0.8622], ["O", 0.2858, 0.4897, 0.852], ["O", 0.4976, 0.1561, 0.6413], ["O", 0.709, 0.316, 0.8044], ["Al", 0.608, 0.7773, 0.5839], ["O", 0.2162, 0.3587, 0.7722], ["O", 0.2996, 0.0064, 0.9535], ["O", 0.3296, 0.9714, 0.6831]]}, "definitions": "The barrier for holes is the channel's valence edge less the insulator's, and that for electrons is the insulator's conduction edge less the channel's. By our own rule, the glass's valence edge passes over one filled level for every 20 anions, which in oxides usually puts it 0.2 to 0.7 eV under the highest, and with nitrogen can put it further. Its conduction edge passes over up to as many empty levels that are spread over fewer than ten atoms.", "run_times": ["r²SCAN and HSE06 on the channel's crystal in our DFT code (8 atoms): 26 s on 16 vCPUs (Intel Xeon).", "melt, quench and vibrations of the glass with PET-MAD, 6 runs (110 atoms): 3,512 to 3,776 s each on 4 vCPUs (AMD EPYC).", "r²SCAN relaxation of the glass in our DFT code, 6 runs (110 atoms): 151 to 468 s each on 16 vCPUs (AMD EPYC).", "levels of the glass in our DFT code, once with HSE06 and twice with dielectric-dependent PBE0, 6 runs (110 atoms): 297 to 659 s each on 16 vCPUs (AMD EPYC, Intel Xeon).", "melt and quench of the insulator on the channel with PET-MAD, 10 runs (229 atoms): 664 to 1,598 s each on 16 vCPUs (AMD EPYC, Intel Xeon).", "r²SCAN relaxation of the stack in our DFT code, 10 runs (229 atoms): 107 to 351 s each on 16 vCPUs (AMD EPYC, Intel Xeon)."]}